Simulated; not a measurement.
{"material": "amorphous SiO₂/largely crystalline HfO₂ with an oxide layer of 50% Lu and 50% Tl", "family": "dipole layers between amorphous silica and largely crystalline hafnia", "design": {"dopant": "Tl", "codopant": "Lu", "share": 50}, "added_cations_1e14_per_cm2": {"Lu": 3.63, "Tl": 3.63}, "method": "Learned potentials made this structure. NEP89 quenched the two films, and PET-MAD relaxed them, and then, with every mass set to 25 u, melted the middle of the stack at 5000 K, held it at 3200 K for 4.5 ps, cooled it to 1400 K in 9 ps and then to 100 K, and relaxed it. r²SCAN at 500 eV (PAW, Γ point, dipole correction) then relaxed it for up to 12 steps, towards 0.12 eV/Å. Atoms tagged 0 stayed where the potentials put them, and those tagged 2 moved as one body. The undoped stacks' and crystalline oxides' values were calculated beforehand in the DFT code, with the same PAW files. A threshold shift is the vacuum step of a blank, which is the same stack with a layer of HfO₂, less this stack's.", "check_against_measurements": "This method missed its check: for six elements, differences between mean shifts were 0.32 V off, where 0.25 was allowed and predicting no change gives 0.44. That supports a large change's direction, and not its size. The other quantities are unchecked. No measured shift was compared for Lu. No measured shift was compared for Tl.", "limits": "There is no silicon channel, gate metal or fixed charge, and the layer was put at the interface by hand. The potentials have no explicit long-range electrostatics. PET-MAD's energies favour large dipoles more than r²SCAN's do, so it probably exaggerates differences between layers. The slab's free faces can set its gap. The melt's height is fixed by an assumed volume for each oxide, which the added thickness mostly repeats.", "note": "This is one small glass. Its step scatters from glass to glass by 0.6 to 1.2 V, depending on the layer, so only the mean of many is a prediction. A state's shares are as the DFT code divides it among the atoms, and another division would give other shares.", "zero_of_the_shifts": "The blank only adds HfO₂ to HfO₂, which should shift nothing, yet its vacuum step lies 0.26 ± 0.05 V from that of the stack with no layer, for an unknown cause. So the zero of these shifts is unsure by about that much, and those from the blank were mostly more negative than the measured ones.", "threshold_shift_of_all_cells_V": {"mean": -0.734, "standard_error": 0.084, "cells": 125, "mean_from_the_stack_with_no_layer": -0.454}, "r2SCAN": {"vacuum_step_hafnia_less_silica_eV": -1.976, "slab_gap_eV": 3.734, "highest_filled_state_shares": {"O": 0.66, "Si": 0.01, "Hf": 0.03, "Tl": 0.27, "Lu": 0.04}, "lowest_empty_state_shares": {"O": 0.36, "Si": 0.01, "Hf": 0.03, "Tl": 0.48, "Lu": 0.11}, "threshold_shift_V": -0.023, "largest_force_left_eV_per_angstrom": 0.083, "dopants": {"Lu": {"effective_coordination_number": 4.46, "oxygen_bond_angstrom": 2.142, "share_of_its_oxygens_on_Si": 0.36, "share_of_its_oxygens_on_Hf": 0.57}, "Tl": {"effective_coordination_number": 3.25, "oxygen_bond_angstrom": 2.618, "share_of_its_oxygens_on_Si": 0.62, "share_of_its_oxygens_on_Hf": 0.54}}, "Si_O_Si_bridges": 44, "oxygens_on_one_Si": 8, "O_O_bonds": 0}, "HSE06_on_that_structure": {"vacuum_step_hafnia_less_silica_eV": -2.048, "slab_gap_eV": 4.473}, "structure_from_the_learned_potentials": {"cell_angstrom": [10.5, 10.5, 29.0], "elements": "O O O O Si O O Si O O O Si O O Si O O Si O O O O O O O O O O Si O Si O Si O O Si O Si O O O O Si O Si O O Si O O Si Si Si O O Si O O O O O Si Si O Si Si O Si Si Si O O O O O O O O O O O Hf Hf O Hf Hf O O O O O O O O O O O O O Hf O Hf O Hf O O O Hf O O O O Hf O O O O O Hf O Hf O Hf Hf Hf Hf Hf Hf Hf Hf O O O Hf Hf O O Hf O O O Hf O Hf O O Tl Tl O O O Lu Lu O Lu Tl Tl Lu O O", "tags": "1011110101001111001100110100100110001000100101010101011100000001010010011121111122212121112221212222221212111222111122121121111121221222222211121111111111111111", "positions_angstrom": [[1.314, 1.849, 9.982], [8.316, 8.392, 5.405], [4.859, 4.308, 12.1], [1.01, 0.21, 12.008], [1.318, 1.792, 11.633], [8.651, 4.611, 12.118], [6.318, 6.711, 5.226], [5.478, 8.125, 16.529], [1.421, 1.264, 5.48], [6.76, 0.363, 10.156], [6.534, 1.057, 5.905], [5.37, 5.598, 5.918], [4.689, 9.326, 10.243], [4.329, 5.106, 9.557], [8.811, 8.618, 11.377], [0.061, 2.743, 12.073], [9.181, 1.003, 5.546], [1.27, 0.757, 8.777], [8.406, 9.986, 12.131], [8.085, 2.087, 11.592], [0.269, 9.429, 5.681], [5.67, 9.144, 5.713], [8.169, 7.312, 12.116], [3.286, 7.441, 9.082], [2.613, 5.385, 7.521], [6.642, 5.64, 10.728], [7.86, 4.992, 8.082], [8.038, 2.604, 7.263], [5.046, 5.426, 10.993], [3.978, 0.631, 5.681], [2.709, 4.539, 6.137], [9.148, 6.135, 10.054], [3.755, 8.065, 10.515], [3.137, 3.019, 6.434], [5.168, 0.045, 7.978], [8.206, 8.943, 8.305], [1.169, 9.816, 9.524], [0.126, 0.5, 6.064], [1.202, 4.577, 5.544], [2.591, 0.856, 7.85], [2.577, 2.187, 12.522], [9.595, 8.329, 7.726], [6.825, 8.054, 5.987], [4.475, 6.918, 11.41], [2.78, 1.459, 6.349], [4.476, 1.459, 10.395], [8.992, 4.563, 5.743], [8.105, 5.913, 11.292], [10.44, 6.802, 5.752], [4.933, 8.899, 17.935], [10.389, 5.257, 6.225], [1.144, 9.383, 11.08], [3.793, 6.082, 8.362], [10.405, 8.428, 11.439], [9.39, 3.59, 9.815], [7.345, 0.639, 11.634], [3.939, 5.173, 5.249], [8.042, 10.459, 7.739], [7.034, 8.044, 7.616], [0.086, 0.824, 7.676], [4.993, 6.322, 7.318], [9.786, 8.22, 6.111], [7.77, 4.099, 6.733], [8.243, 8.75, 9.883], [9.235, 4.966, 8.952], [5.199, 0.258, 9.629], [6.305, 4.276, 6.074], [5.329, 0.082, 6.355], [9.185, 3.236, 11.389], [7.97, 1.132, 6.628], [10.423, 5.112, 7.86], [2.479, 8.543, 11.41], [1.661, 3.723, 19.843], [5.603, 9.282, 15.397], [5.592, 7.174, 23.72], [6.868, 7.327, 16.714], [4.417, 3.574, 20.126], [5.383, 2.01, 14.745], [4.433, 0.082, 20.024], [3.437, 3.721, 16.312], [8.354, 1.922, 21.958], [1.634, 8.919, 23.346], [4.221, 0.171, 22.247], [7.6, 8.798, 18.732], [9.468, 3.673, 22.247], [5.843, 5.213, 19.703], [5.633, 5.417, 21.764], [9.433, 2.061, 18.17], [7.524, 5.836, 18.915], [4.294, 1.912, 18.059], [8.034, 7.169, 23.772], [2.782, 0.17, 23.771], [3.105, 5.421, 21.958], [7.459, 3.981, 16.591], [0.341, 7.172, 23.718], [9.668, 3.749, 20.128], [5.592, 3.67, 23.722], [0.384, 8.919, 21.761], [2.782, 3.67, 23.774], [1.634, 5.42, 23.346], [8.033, 0.17, 23.77], [6.886, 8.919, 23.347], [8.732, 10.476, 16.114], [1.634, 1.918, 23.346], [2.082, 5.552, 18.039], [0.382, 5.421, 21.76], [9.689, 0.236, 20.09], [0.75, 8.886, 19.691], [1.687, 0.26, 19.676], [3.105, 1.922, 21.958], [8.356, 8.92, 21.957], [8.354, 5.421, 21.956], [0.628, 5.501, 19.625], [4.623, 5.23, 18.188], [1.896, 7.136, 19.983], [9.8, 7.247, 19.95], [8.033, 3.672, 23.774], [5.632, 1.912, 21.764], [2.84, 0.308, 18.022], [0.382, 1.911, 21.762], [8.701, 7.271, 17.919], [9.632, 7.468, 16.135], [6.885, 1.918, 23.348], [5.897, 9.111, 19.71], [3.368, 7.093, 18.402], [3.07, 3.726, 18.34], [0.423, 1.997, 19.618], [8.488, 3.944, 18.264], [4.219, 3.672, 22.25], [5.645, 1.803, 19.596], [2.782, 7.17, 23.772], [5.633, 8.918, 21.764], [10.021, 9.178, 18.075], [9.471, 0.171, 22.245], [6.885, 5.42, 23.348], [3.105, 8.92, 21.957], [0.342, 3.672, 23.716], [4.22, 7.172, 22.247], [5.592, 0.171, 23.72], [0.341, 0.171, 23.718], [1.742, 2.072, 17.962], [8.395, 0.246, 18.266], [6.267, 0.686, 12.82], [9.471, 7.171, 22.245], [4.798, 7.184, 20.002], [1.967, 10.481, 16.205], [3.426, 9.825, 14.147], [2.771, 5.627, 14.967], [6.862, 3.412, 19.4], [2.26, 8.791, 18.185], [9.866, 5.41, 18.0], [5.536, 3.034, 16.476], [10.487, 9.354, 16.076], [6.727, 1.24, 17.391], [6.795, 0.449, 15.11], [7.954, 5.886, 14.875], [1.369, 2.405, 15.374], [4.661, 2.26, 12.395], [7.004, 0.371, 19.867], [4.122, 7.208, 16.37]]}, "structure_after_r2SCAN": {"cell_angstrom": [10.5, 10.5, 29.0], "elements": "O O O O Si O O Si O O O Si O O Si O O Si O O O O O O O O O O Si O Si O Si O O Si O Si O O O O Si O Si O O Si O O Si Si Si O O Si O O O O O Si Si O Si Si O Si Si Si O O O O O O O O O O O Hf Hf O Hf Hf O O O O O O O O O O O O O Hf O Hf O Hf O O O Hf O O O O Hf O O O O O Hf O Hf O Hf Hf Hf Hf Hf Hf Hf Hf O O O Hf Hf O O Hf O O O Hf O Hf O O Tl Tl O O O Lu Lu O Lu Tl Tl Lu O O", "tags": "1011110101001111001100110100100110001000100101010101011100000001010010011121111122212121112221212222221212111222111122121121111121221222222211121111111111111111", "positions_angstrom": [[1.202, 1.901, 9.917], [8.316, 8.392, 5.405], [4.819, 4.374, 12.083], [0.858, 0.258, 11.889], [1.158, 1.843, 11.548], [8.597, 4.683, 12.142], [6.318, 6.711, 5.226], [4.26, 8.479, 16.296], [1.421, 1.264, 5.48], [6.683, 0.435, 10.166], [6.534, 1.057, 5.905], [5.37, 5.598, 5.918], [4.712, 9.289, 10.226], [4.34, 5.115, 9.55], [8.748, 8.696, 11.38], [-0.092, 2.746, 12.06], [9.181, 1.003, 5.546], [1.27, 0.757, 8.777], [8.302, 10.061, 12.13], [7.924, 2.18, 11.625], [0.269, 9.429, 5.681], [5.67, 9.144, 5.713], [8.145, 7.375, 12.116], [3.264, 7.43, 9.091], [2.613, 5.385, 7.521], [6.623, 5.723, 10.722], [7.86, 4.992, 8.082], [8.038, 2.604, 7.263], [5.033, 5.484, 10.979], [3.978, 0.631, 5.681], [2.709, 4.539, 6.137], [9.142, 6.151, 10.047], [3.723, 8.08, 10.514], [3.137, 3.019, 6.434], [5.168, 0.045, 7.978], [8.206, 8.943, 8.305], [1.171, 9.803, 9.478], [0.126, 0.5, 6.064], [1.202, 4.577, 5.544], [2.591, 0.856, 7.85], [2.393, 2.28, 12.419], [9.595, 8.329, 7.726], [6.825, 8.054, 5.987], [4.419, 6.939, 11.429], [2.78, 1.459, 6.349], [4.3, 1.4, 10.298], [8.992, 4.563, 5.743], [8.091, 5.979, 11.284], [10.44, 6.802, 5.752], [3.684, 9.343, 17.639], [10.389, 5.257, 6.225], [1.096, 9.399, 11.03], [3.793, 6.082, 8.362], [10.345, 8.477, 11.431], [9.31, 3.602, 9.831], [7.228, 0.718, 11.652], [3.939, 5.173, 5.249], [8.042, 10.459, 7.739], [7.034, 8.044, 7.616], [0.086, 0.824, 7.676], [4.993, 6.322, 7.318], [9.786, 8.22, 6.111], [7.77, 4.099, 6.733], [8.2, 8.793, 9.884], [9.235, 4.966, 8.952], [5.142, 0.242, 9.609], [6.305, 4.276, 6.074], [5.329, 0.082, 6.355], [9.049, 3.293, 11.399], [7.97, 1.132, 6.628], [10.423, 5.112, 7.86], [2.444, 8.598, 11.396], [0.447, 4.152, 19.578], [4.622, 9.542, 15.141], [4.335, 7.607, 23.447], [5.565, 7.578, 16.591], [3.173, 4.0, 19.841], [4.553, 2.19, 14.456], [3.17, 0.502, 19.748], [2.356, 4.066, 16.033], [7.097, 2.355, 21.685], [0.377, 9.352, 23.074], [2.964, 0.603, 21.974], [6.338, 9.21, 18.469], [8.211, 4.105, 21.974], [4.591, 5.639, 19.429], [4.375, 5.85, 21.491], [8.229, 2.486, 17.94], [6.318, 6.211, 18.738], [3.118, 2.285, 17.786], [6.776, 7.601, 23.5], [1.525, 0.603, 23.498], [1.848, 5.854, 21.686], [6.237, 4.391, 16.319], [-0.916, 7.605, 23.446], [8.437, 4.186, 19.863], [4.335, 4.103, 23.449], [-0.873, 9.351, 21.488], [1.525, 4.103, 23.501], [0.376, 5.853, 23.073], [6.776, 0.602, 23.498], [5.629, 9.352, 23.075], [7.778, 10.888, 15.983], [0.377, 2.351, 23.074], [0.833, 5.938, 17.751], [-0.875, 5.854, 21.487], [8.451, 0.664, 19.837], [-0.469, 9.268, 19.447], [0.434, 0.662, 19.415], [1.848, 2.354, 21.685], [7.099, 9.352, 21.684], [7.096, 5.854, 21.684], [-0.623, 5.896, 19.349], [3.366, 5.71, 17.929], [0.665, 7.535, 19.704], [8.558, 7.641, 19.728], [6.776, 4.104, 23.501], [4.375, 2.345, 21.492], [1.636, 0.722, 17.808], [-0.875, 2.344, 21.49], [7.427, 7.65, 17.681], [8.29, 7.871, 15.876], [5.628, 2.351, 23.076], [4.634, 9.533, 19.432], [2.101, 7.484, 18.105], [1.879, 4.152, 18.046], [-0.779, 2.441, 19.356], [7.253, 4.345, 17.994], [2.962, 4.104, 21.978], [4.424, 2.215, 19.354], [1.525, 7.602, 23.499], [4.376, 9.351, 21.491], [8.773, 9.489, 17.889], [8.214, 0.604, 21.972], [5.628, 5.853, 23.076], [1.848, 9.353, 21.684], [-0.915, 4.105, 23.443], [2.963, 7.605, 21.975], [4.335, 0.604, 23.447], [-0.916, 0.603, 23.446], [0.557, 2.504, 17.725], [7.235, 0.626, 18.084], [6.084, 0.805, 12.778], [8.213, 7.604, 21.972], [3.537, 7.625, 19.726], [0.784, 10.965, 15.991], [2.391, 10.252, 14.132], [2.044, 5.854, 14.439], [5.598, 3.818, 19.081], [0.973, 9.193, 17.868], [8.622, 5.819, 17.725], [4.427, 3.259, 16.177], [9.428, 9.636, 15.934], [5.602, 1.56, 17.132], [5.921, 0.66, 14.977], [6.583, 6.31, 14.572], [0.156, 2.833, 15.174], [4.452, 2.342, 12.238], [5.758, 0.776, 19.64], [2.858, 7.649, 16.078]]}, "run_times": ["melt and quench of 2 cells with the learned potential PET-MAD, 64 runs (160 atoms): 1,968 to 5,215 s each on 4 vCPUs (AMD EPYC, Intel Xeon).", "r²SCAN relaxation, 125 runs (160 atoms): 128 to 1,288 s each on 16 vCPUs (AMD EPYC, Intel Xeon).", "HSE06 single point, 4 runs (160 atoms): 514 to 918 s each on 16 vCPUs (AMD EPYC, Intel Xeon)."]}